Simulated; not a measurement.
{"formula": "TaNbRuRh", "space_group": "I-4m2", "property": "relaxed structure and formation energy", "method": {"name": "r²SCAN", "program": "dft", "known_error": "On alloys and other crystals with few anions or none in our tests, it missed measured formation enthalpies by 0.05 eV per atom and volumes by 1.5% on average. Its competing phases and elements may have used any of our builds. Put on one zero, their energies agreed within 0.13 meV per atom in nine of ten, but about one magnetic run in fifty ended in another state."}, "notes": ["A learned potential took the relaxation's first steps, and DFT finished it. No distortion of lower symmetry was looked for, except any that an order of spins or orbitals brings, so the crystal may be unstable against one.", "The values with spin–orbit coupling rest on a further run, with no atom moved. All the others leave it out.", "The hull is built from a list of measured and predicted phases of these elements, in the same method. Most of those were relaxed by a learned potential and then loosely by DFT, which in a few left the potential's cell as it was.", "In our tests the cohesive energies of 22 transition metals missed by 0.4 eV per atom on average, and a compound carries its elements' errors in proportion.", "The states at the Fermi level are averaged over about 0.1 eV.", "The formation energy is relative to bcc Ta, bcc Nb, hcp Ru and fcc Rh.", "Our list of phases has no other structure of this formula, so none was compared."], "structure": {"cell": {"a": 4.153, "c": 7.291}, "sites": [["Ta", "2a", 0, 0, 0], ["Nb", "2b", 0, 0, 0.5], ["Ru", "2c", 0, 0.5, 0.25], ["Rh", "2d", 0, 0.5, 0.75]], "relaxed_in": "r²SCAN", "before_relaxation": {"source": "a calculated one from the Alexandria database", "space_group": "I-4m2", "cell": {"a": 4.17, "c": 7.393}, "sites": [["Ta", "2a", 0, 0, 0], ["Nb", "2b", 0, 0, 0.5], ["Ru", "2c", 0, 0.5, 0.25], ["Rh", "2d", 0, 0.5, 0.75]]}}, "values": {"formation_energy_eV_per_atom": -0.348, "energy_above_hull_meV_per_atom": 99, "cohesive_energy_eV_per_atom": 6.88, "band_gap_eV": 0.0, "states_at_fermi_level_per_eV_per_atom": 1.03, "unenhanced_sommerfeld_coefficient_mJ_per_K2_per_mol_of_atoms": 2.44, "density_g_per_cm3": 12.62, "volume_Å3_per_atom": 15.72, "magnetic_order": "none", "formation_energy_with_spin_orbit_eV_per_atom": -0.351, "band_gap_with_spin_orbit_eV": 0.0, "states_at_fermi_level_with_spin_orbit_per_eV_per_atom": 1.04, "dimensions_of_bonding": 3, "is_polar": false, "nearest_neighbours_Å": {"Nb–Ru": 2.76, "Ta–Rh": 2.76, "Ta–Ru": 2.76}, "neighbours": {"Ta": "4 Ru at 2.76 Å, 4 Rh at 2.76 Å and 4 Nb at 2.94 Å [cuboctahedron]", "Nb": "4 Ru at 2.76 Å, 4 Rh at 2.76 Å and 4 Ta at 2.94 Å [cuboctahedron]", "Ru": "4 Ta at 2.76 Å, 4 Nb at 2.76 Å and 4 Rh at 2.94 Å [cuboctahedron]", "Rh": "4 Ta at 2.76 Å, 4 Nb at 2.76 Å and 4 Ru at 2.94 Å [cuboctahedron]"}, "lowest_mixture_of_other_formulas": [{"formula": "Nb2Ru", "space_group": "P-3m1", "share_of_atoms": 0.375, "formation_energy_eV_per_atom": -0.275, "structure_is_from": "OQMD"}, {"formula": "TaRh2", "space_group": "I4_1/amd", "share_of_atoms": 0.375, "formation_energy_eV_per_atom": -0.633, "structure_is_from": "our own calculations"}, {"formula": "TaRu", "space_group": "P2/m", "share_of_atoms": 0.25, "formation_energy_eV_per_atom": -0.429, "structure_is_from": "our own calculations"}], "energy_above_that_mixture_meV_per_atom": 99}, "notes_on_the_results": {"notes": ["No lower state came from starting with parallel or opposed spins."]}, "run_times": {"relaxation_and_ground_state": ["The learned potential PET-MAD, first guess at the structure, which DFT may not use (4 atoms): 10 s on 4 vCPUs (AMD EPYC).", "r²SCAN single point, 14 runs: from 9 s to 22 s (both of those: 4 atoms, 600 k-points, spin-polarised, light settings) on 4 vCPUs, summing to 3.1 min.", "r²SCAN single point (8 atoms, 300 k-points, spin-polarised, light settings): 10 s on 16 vCPUs (AMD EPYC).", "r²SCAN relaxation (4 atoms, 600 k-points, 5 steps): 14 s on 4 vCPUs (Intel Xeon).", "r²SCAN relaxation (4 atoms, 3,456 k-points, 4 steps): 12 s on 16 vCPUs (AMD EPYC).", "r²SCAN single point with band energies (4 atoms, 800 k-points, bands at 301 k-points): 19 s on 4 vCPUs (Intel Xeon).", "r²SCAN single point with density of states (4 atoms, 14×14×14 k-mesh): 17 s on 4 vCPUs (Intel Xeon).", "r²SCAN+SOC single point with density of states (4 atoms, 14×14×14 k-mesh): 24 s on 16 vCPUs (AMD EPYC).", "Together these used 29 vCPU-minutes."]}}